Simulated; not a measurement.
{"material": "Mo₂B on β-Ga₂O₃(100)", "family": "contacts to zinc oxide and gallium oxide", "design": {"semiconductor": "beta-Ga2O3", "face": "(100)", "contact": "Mo2B"}, "name": "Mo₂B on β-Ga₂O₃(100)", "semiconductor": "beta-Ga2O3", "semiconductor_face": "(100)", "contact": "Mo2B", "contact_structure": "relaxed from COD 1511240", "contact_space_group": "I4/mcm", "spin": "none, so any magnetic order is left out", "terminating_element": null, "segregated_element": null, "method": "Periodic cells of alternating semiconductor and contact, each with two interfaces and its own orientation of the contact, which takes the strain. The learned potential PET-MAD chose each cell's endings and arrangement. The DFT code then relaxed all but the semiconductor's middle in r²SCAN (PAW, 480 eV). A barrier joins r²SCAN's Fermi level to the bulk's HSE06 band edges through the electrostatic potential in that middle. It and the interface energy are means of the cell's two interfaces. The interface energy is against the bulk semiconductor and the strained contact, whose strain energy is the learned potential's, at the chemical potentials given, which are in the middle of any range that is left free, and against the pure element for any added atoms. That with no reservoir has each cell at the potentials that favour it least, of those that the two crystals allow. A relaxation has settled once its forces are under 0.12 eV/Å and the next step promises under 0.03 eV, or once they are under 0.35 eV/Å and two steps have gained under 0.03 eV.", "check_against_measurements": {"summary": "This method failed its comparison with measurements on such contacts. Against published electron barriers of 28 contacts on ZnO and β-Ga₂O₃, it was 0.57 eV off (root mean square), and 0.28 eV too low on average. The difference between two contacts was 0.75 eV off, which is worse than the 0.25 eV of predicting none, as it makes barriers vary with the metal far more than measured ones do. Compounds and interface energies are unchecked. That comparison came before the search was made to favour stoichiometric faces, and a rerun of most of its cases was still worse than predicting none. The calculated gaps of ZnO and β-Ga₂O₃ are only 2.50 and 4.19 eV, against a measured 3.35 (as quoted in Allen's thesis, University of Canterbury, 2008) and 4.88 (as quoted by Mock et al., Physical Review B 96, 245205, 2017), so hole barriers are probably too low. So these values are this method's, and aren't known to be a real contact's.", "properties": {}}, "notes": ["with one cell, the barrier is that of the arrangement found, and another search could give a different one", "every interface is clean and at 0 K; the search lets the outer 3 to 4 Å of each crystal mix, which for a reactive metal can take up most or all of the contact, as that may be only 11 Å thick", "the search is short and can miss the lowest arrangement, and the barriers have no image lowering or band bending", "the k-mesh is shifted to leave out the zone's centre, so states at a band's very edge aren't sampled; a negative barrier means that the Fermi level lies in the band, and its size is rough", "in choosing the cells, any more or less O than a stoichiometric face has was priced at whichever end of the semiconductor's range of chemical potentials favours it least"], "caution": "Some of these results are doubtful; see the notes after them.", "electron_barrier_eV": 0.34, "hole_barrier_eV": 3.84, "hse06_band_gap_eV": 4.19, "interface_energy_J_per_m2": 2.17, "interface_energy_with_no_reservoir_J_per_m2": 2.73, "values_are": "means over the cells", "cells_without_a_result": 0, "barrier_standard_error_eV": 0.27, "barrier_standard_error_is": "from the 0.27 eV by which such a contact's cells usually scatter", "chemical_potentials_against_the_elements_eV": {"Ga": -2.61, "O": -1.74, "Mo": -0.25, "B": -0.49}, "cells": [{"contact_face": "(100)", "contact_strains_percent": [4.9, -4.1], "area_angstrom2": 52.9, "formula": "B16Ga54Mo40O82", "electron_barrier_eV": 0.34, "hole_barrier_eV": 3.84, "interface_energy_J_per_m2": 2.17, "k_mesh": [6, 4, 1], "largest_force_eV_per_angstrom": 0.068, "relaxation_settled": true, "thickest_mixed_layer_angstrom": 0.0, "contact_atoms": 56, "contact_atoms_over_3.6_angstrom_from_the_semiconductors": 36, "structure_from_the_learned_potential": {"lattice_angstrom": [[0.0, 5.808, 0.0], [-9.115, 0.0, 0.0], [0.752, -1.778, 41.148]], "species": ["Mo", "Mo", "Mo", "Mo", "B", "B", "B", "B", "Mo", "Mo", "Mo", "Mo", "Mo", "Mo", "Mo", "Mo", "O", "Ga", "Ga", "O", "Ga", "O", "O", "O", "O", "O", "O", "Ga", "O", "Ga", "O", "O", "Ga", "Ga", "Ga", "Ga", "O", "O", "O", "O", "O", "O", "Ga", "Ga", "Ga", "Ga", "Ga", "Ga", "O", "O", "O", "O", "O", "O", "O", "O", "O", "O", "O", "O", "Ga", "Ga", "Ga", "Ga", "Ga", "Ga", "O", "O", "O", "O", "O", "O", "Ga", "Ga", "Ga", "Ga", "Ga", "Ga", "O", "O", "O", "O", "O", "O", "O", "O", "O", "O", "O", "O", "Ga", "Ga", "Ga", "Ga", "Ga", "Ga", "O", "O", "O", "O", "O", "O", "Ga", "Ga", "Ga", "Ga", "Ga", "Ga", "O", "O", "O", "O", "O", "O", "O", "O", "O", "O", "O", "O", "Ga", "Ga", "Ga", "Ga", "Ga", "Ga", "O", "O", "O", "O", "O", "O", "Ga", "Ga", "Ga", "Ga", "O", "O", "Ga", "Ga", "O", "O", "O", "O", "O", "O", "O", "Ga", "O", "Ga", "Ga", "O", "Mo", "Mo", "Mo", "Mo", "Mo", "Mo", "Mo", "Mo", "B", "B", "B", "B", "Mo", "Mo", "Mo", "Mo", "Mo", "Mo", "Mo", "Mo", "B", "B", "B", "B", "Mo", "Mo", "Mo", "Mo", "Mo", "Mo", "Mo", "Mo", "B", "B", "B", "B", "Mo", "Mo", "Mo", "Mo"], "cartesian_positions_angstrom": [[-7.87, 2.53, -17.341], [-3.369, 2.565, -17.33], [-1.065, 0.56, -17.279], [-5.616, 0.629, -17.241], [-2.425, 4.552, -16.522], [-4.314, 4.521, -16.482], [-8.81, 4.47, -16.48], [-6.907, 4.476, -16.454], [-1.069, 2.722, -15.645], [-7.876, 0.563, -15.561], [-5.659, 2.724, -15.428], [-3.381, 0.606, -15.404], [-1.067, 5.357, -14.766], [-5.622, 5.306, -14.587], [-3.252, 3.691, -14.584], [-7.968, 3.66, -14.496], [-8.525, 5.615, -13.554], [-1.606, 1.626, -13.12], [-4.605, 1.544, -13.07], [-6.207, 2.775, -13.036], [-7.527, 1.297, -12.854], [-9.024, 2.645, -12.854], [-5.98, 0.085, -12.794], [-3.063, 2.934, -12.761], [-1.537, 1.572, -11.127], [-4.55, 1.648, -11.104], [-7.58, 1.558, -10.981], [-6.069, 3.093, -10.848], [-1.497, 4.251, -10.932], [-0.002, 3.036, -10.868], [-7.601, 4.226, -10.914], [-4.564, 4.27, -10.898], [-3.041, 3.11, -10.801], [-4.568, 0.087, -10.033], [-1.516, 0.048, -10.022], [-7.587, -0.01, -9.944], [-3.042, 0.097, -9.021], [-0.014, 0.083, -8.988], [-6.055, 0.088, -8.98], [-6.069, 2.872, -8.933], [-0.008, 2.862, -8.946], [-3.035, 2.871, -8.918], [-7.598, 2.909, -7.884], [-4.56, 2.927, -7.858], [-1.511, 2.921, -7.863], [-3.038, 5.755, -7.047], [-6.072, 5.745, -7.03], [-0.003, 5.745, -7.033], [-7.596, 4.536, -7.048], [-4.551, 4.541, -7.012], [-1.522, 4.54, -7.024], [-7.596, 1.341, -6.894], [-4.553, 1.345, -6.89], [-1.519, 1.343, -6.891], [-3.037, 0.15, -5.068], [0.003, 0.148, -5.068], [-6.08, 0.148, -5.067], [-3.038, 2.77, -4.931], [0.0, 2.77, -4.931], [-6.076, 2.77, -4.931], [-1.519, 1.561, -4.864], [-7.596, 1.561, -4.864], [-4.557, 1.561, -4.864], [-3.038, 4.38, -4.054], [0.0, 4.38, -4.054], [-6.076, 4.38, -4.054], [-1.519, 4.423, -3.02], [-7.596, 4.423, -3.02], [-4.557, 4.423, -3.02], [-1.519, 1.426, -2.931], [-7.596, 1.426, -2.931], [-4.557, 1.426, -2.931], [0.0, 1.469, -1.897], [-6.076, 1.469, -1.897], [-3.038, 1.469, -1.897], [-1.519, 4.288, -1.087], [-7.596, 4.288, -1.087], [-4.557, 4.288, -1.087], [0.0, 3.079, -1.02], [-6.076, 3.079, -1.02], [-3.038, 3.079, -1.02], [0.0, 5.69, -0.913], [-6.076, 5.69, -0.913], [-3.038, 5.69, -0.913], [-1.519, 4.504, 0.913], [-7.596, 4.504, 0.913], [-4.557, 4.504, 0.913], [-1.519, 1.308, 1.02], [-7.596, 1.308, 1.02], [-4.557, 1.308, 1.02], [0.0, 0.099, 1.087], [-6.076, 0.099, 1.087], [-3.038, 0.099, 1.087], [-1.519, 2.918, 1.897], [-7.596, 2.918, 1.897], [-4.557, 2.918, 1.897], [0.0, 2.961, 2.931], [-6.076, 2.961, 2.931], [-3.038, 2.961, 2.931], [0.0, 5.772, 3.02], [-6.076, 5.772, 3.02], [-3.038, 5.772, 3.02], [-7.596, 0.006, 4.054], [-4.557, 0.006, 4.054], [-1.519, 0.006, 4.054], [0.0, 2.826, 4.864], [-6.076, 2.826, 4.864], [-3.038, 2.826, 4.864], [-7.596, 1.616, 4.931], [-4.557, 1.616, 4.931], [-1.519, 1.616, 4.931], [-7.599, 4.238, 5.068], [-4.556, 4.237, 5.069], [-1.516, 4.239, 5.068], [-3.039, 3.042, 6.892], [-6.074, 3.041, 6.891], [-0.001, 3.045, 6.895], [-3.043, 5.653, 7.026], [-6.072, 5.652, 7.015], [-0.002, 5.658, 7.049], [-1.523, 4.449, 7.032], [-7.593, 4.45, 7.03], [-4.559, 4.441, 7.046], [-3.028, 1.466, 7.864], [-6.078, 1.46, 7.859], [-9.116, 1.478, 7.884], [-4.553, 1.512, 8.918], [-1.525, 1.521, 8.947], [-7.587, 1.512, 8.934], [-1.535, 4.301, 8.988], [-7.579, 4.296, 8.98], [-4.564, 4.288, 9.019], [0.005, 4.397, 9.948], [-3.037, 4.34, 10.021], [-6.09, 4.303, 10.03], [-4.56, 1.278, 10.801], [-6.083, 0.116, 10.901], [-0.006, 0.16, 10.918], [-1.522, 1.351, 10.871], [-7.589, 1.293, 10.849], [-3.017, 0.133, 10.936], [0.016, 2.827, 10.983], [-6.069, 2.741, 11.099], [-3.056, 2.814, 11.122], [-4.583, 1.455, 12.761], [-7.504, 4.304, 12.796], [-1.435, 1.747, 12.858], [-9.046, 3.091, 12.856], [-7.723, 1.613, 13.037], [-6.125, 2.851, 13.063], [-3.135, 2.771, 13.11], [-0.936, 4.579, 13.555], [-0.384, 0.726, 14.496], [-4.781, 0.699, 14.583], [-7.148, 4.892, 14.591], [-2.591, 4.836, 14.767], [-4.906, 3.773, 15.391], [-7.186, 1.665, 15.426], [-0.288, 3.819, 15.562], [-2.598, 1.662, 15.644], [-8.436, 5.715, 16.456], [-1.221, 5.722, 16.482], [-5.838, 5.668, 16.481], [-3.956, 5.636, 16.521], [-7.145, 3.762, 17.239], [-2.593, 3.826, 17.279], [-4.898, 1.824, 17.325], [-0.282, 1.856, 17.342], [-7.142, 0.803, 18.232], [-2.592, 0.831, 18.226], [-0.298, 4.644, 18.327], [-4.883, 4.607, 18.33], [-8.109, 2.756, 19.181], [-3.555, 2.764, 19.181], [-1.616, 2.768, 19.182], [-6.196, 2.751, 19.183], [-0.312, 0.882, 20.078], [-4.866, 0.877, 20.071], [-2.588, 4.724, 20.139], [-7.149, 4.707, 20.131], [-0.312, 3.701, 21.01], [-4.869, 3.701, 21.014], [-2.591, 1.741, 21.076], [-7.144, 1.72, 21.069], [-1.274, 5.657, 21.967], [-5.831, 5.656, 21.966], [-3.919, 5.662, 21.965], [-8.45, 5.646, 21.967], [-2.604, 3.814, 22.818], [-7.133, 3.77, 22.821], [-4.863, 1.803, 22.915], [-0.309, 1.781, 22.92]]}, "structure_relaxed_in_r2scan": {"lattice_angstrom": [[0.0, 5.808, 0.0], [-9.115, 0.0, 0.0], [0.779, -1.827, 41.163]], "species": ["Mo", "Mo", "Mo", "Mo", "B", "B", "B", "B", "Mo", "Mo", "Mo", "Mo", "Mo", "Mo", "Mo", "Mo", "O", "Ga", "Ga", "O", "Ga", "O", "O", "O", "O", "O", "O", "Ga", "O", "Ga", "O", "O", "Ga", "Ga", "Ga", "Ga", "O", "O", "O", "O", "O", "O", "Ga", "Ga", "Ga", "Ga", "Ga", "Ga", "O", "O", "O", "O", "O", "O", "O", "O", "O", "O", "O", "O", "Ga", "Ga", "Ga", "Ga", "Ga", "Ga", "O", "O", "O", "O", "O", "O", "Ga", "Ga", "Ga", "Ga", "Ga", "Ga", "O", "O", "O", "O", "O", "O", "O", "O", "O", "O", "O", "O", "Ga", "Ga", "Ga", "Ga", "Ga", "Ga", "O", "O", "O", "O", "O", "O", "Ga", "Ga", "Ga", "Ga", "Ga", "Ga", "O", "O", "O", "O", "O", "O", "O", "O", "O", "O", "O", "O", "Ga", "Ga", "Ga", "Ga", "Ga", "Ga", "O", "O", "O", "O", "O", "O", "Ga", "Ga", "Ga", "Ga", "O", "O", "Ga", "Ga", "O", "O", "O", "O", "O", "O", "O", "Ga", "O", "Ga", "Ga", "O", "Mo", "Mo", "Mo", "Mo", "Mo", "Mo", "Mo", "Mo", "B", "B", "B", "B", "Mo", "Mo", "Mo", "Mo", "Mo", "Mo", "Mo", "Mo", "B", "B", "B", "B", "Mo", "Mo", "Mo", "Mo", "Mo", "Mo", "Mo", "Mo", "B", "B", "B", "B", "Mo", "Mo", "Mo", "Mo"], "cartesian_positions_angstrom": [[-7.913, 2.553, -17.364], [-3.444, 2.595, -17.324], [-1.118, 0.606, -17.278], [-5.661, 0.642, -17.266], [-2.46, 4.579, -16.526], [-4.385, 4.556, -16.474], [-8.877, 4.499, -16.511], [-6.946, 4.513, -16.454], [-1.136, 2.767, -15.666], [-7.937, 0.595, -15.531], [-5.709, 2.74, -15.423], [-3.431, 0.625, -15.346], [-1.097, 5.369, -14.736], [-5.678, 5.321, -14.597], [-3.288, 3.696, -14.575], [-8.079, 3.678, -14.506], [-8.55, 5.618, -13.541], [-1.626, 1.67, -13.151], [-4.599, 1.507, -13.043], [-6.189, 2.746, -12.889], [-7.512, 1.29, -12.845], [-9.018, 2.634, -12.811], [-5.996, 0.05, -12.776], [-3.074, 2.99, -12.74], [-1.545, 1.598, -11.076], [-4.51, 1.627, -11.057], [-7.605, 1.539, -10.941], [-6.064, 3.09, -10.895], [-1.488, 4.25, -10.881], [0.002, 3.012, -10.861], [-7.608, 4.211, -10.852], [-4.549, 4.254, -10.836], [-3.028, 3.086, -10.792], [-4.56, 0.077, -10.01], [-1.515, 0.06, -10.014], [-7.593, -0.016, -9.927], [-3.034, 0.094, -8.98], [-0.019, 0.075, -8.95], [-6.055, 0.079, -8.95], [-6.061, 2.874, -8.928], [-0.006, 2.863, -8.906], [-3.025, 2.881, -8.881], [-7.585, 2.91, -7.892], [-4.56, 2.93, -7.865], [-1.505, 2.926, -7.845], [-3.035, 5.749, -7.042], [-6.068, 5.742, -7.026], [0.001, 5.739, -7.026], [-7.589, 4.527, -7.005], [-4.549, 4.534, -6.972], [-1.519, 4.534, -6.963], [-7.591, 1.34, -6.871], [-4.553, 1.346, -6.866], [-1.516, 1.34, -6.859], [-3.039, 0.16, -5.035], [0.008, 0.157, -5.036], [-6.078, 0.158, -5.036], [-3.038, 2.77, -4.931], [0.0, 2.77, -4.931], [-6.076, 2.77, -4.931], [-1.519, 1.561, -4.864], [-7.596, 1.561, -4.864], [-4.557, 1.561, -4.864], [-3.038, 4.38, -4.054], [0.0, 4.38, -4.054], [-6.076, 4.38, -4.054], [-1.519, 4.423, -3.02], [-7.596, 4.423, -3.02], [-4.557, 4.423, -3.02], [-1.519, 1.426, -2.931], [-7.596, 1.426, -2.931], [-4.557, 1.426, -2.931], [0.0, 1.469, -1.897], [-6.076, 1.469, -1.897], [-3.038, 1.469, -1.897], [-1.519, 4.288, -1.087], [-7.596, 4.288, -1.087], [-4.557, 4.288, -1.087], [0.0, 3.079, -1.02], [-6.076, 3.079, -1.02], [-3.038, 3.079, -1.02], [0.0, 5.69, -0.913], [-6.076, 5.69, -0.913], [-3.038, 5.69, -0.913], [-1.519, 4.504, 0.913], [-7.596, 4.504, 0.913], [-4.557, 4.504, 0.913], [-1.519, 1.308, 1.02], [-7.596, 1.308, 1.02], [-4.557, 1.308, 1.02], [0.0, 0.099, 1.087], [-6.076, 0.099, 1.087], [-3.038, 0.099, 1.087], [-1.519, 2.918, 1.897], [-7.596, 2.918, 1.897], [-4.557, 2.918, 1.897], [0.0, 2.961, 2.931], [-6.076, 2.961, 2.931], [-3.038, 2.961, 2.931], [0.0, 5.772, 3.02], [-6.076, 5.772, 3.02], [-3.038, 5.772, 3.02], [-7.596, 0.006, 4.054], [-4.557, 0.006, 4.054], [-1.519, 0.006, 4.054], [0.0, 2.826, 4.864], [-6.076, 2.826, 4.864], [-3.038, 2.826, 4.864], [-7.596, 1.616, 4.931], [-4.557, 1.616, 4.931], [-1.519, 1.616, 4.931], [-7.597, 4.229, 5.036], [-4.558, 4.227, 5.036], [-1.512, 4.23, 5.036], [-3.034, 3.049, 6.859], [-6.072, 3.043, 6.867], [0.005, 3.049, 6.871], [-3.038, 5.662, 6.964], [-6.067, 5.663, 6.973], [0.007, 5.67, 7.005], [-1.517, 4.457, 7.026], [-7.587, 4.455, 7.025], [-4.553, 4.447, 7.041], [-3.022, 1.463, 7.846], [-6.078, 1.459, 7.865], [-9.103, 1.479, 7.892], [-4.543, 1.509, 8.882], [-1.524, 1.528, 8.908], [-7.58, 1.516, 8.928], [-1.536, 4.315, 8.95], [-7.572, 4.311, 8.95], [-4.551, 4.296, 8.98], [0.004, 4.408, 9.927], [-3.032, 4.332, 10.014], [-6.078, 4.313, 10.01], [-4.544, 1.304, 10.792], [-6.065, 0.136, 10.836], [-0.01, 0.181, 10.854], [-1.515, 1.38, 10.864], [-7.58, 1.3, 10.895], [-3.004, 0.142, 10.881], [-0.004, 2.853, 10.941], [-6.029, 2.762, 11.056], [-3.06, 2.794, 11.078], [-4.585, 1.403, 12.739], [-7.502, 4.338, 12.775], [-1.416, 1.76, 12.816], [-9.022, 3.104, 12.845], [-7.705, 1.641, 12.893], [-6.109, 2.88, 13.044], [-3.139, 2.725, 13.152], [-0.938, 4.586, 13.542], [-0.46, 0.716, 14.506], [-4.787, 0.696, 14.575], [-7.179, 4.88, 14.595], [-2.596, 4.835, 14.74], [-4.927, 3.768, 15.34], [-7.207, 1.652, 15.422], [-0.319, 3.799, 15.534], [-2.634, 1.629, 15.666], [-8.444, 5.692, 16.456], [-1.265, 5.702, 16.513], [-5.88, 5.647, 16.47], [-3.961, 5.62, 16.527], [-7.158, 3.751, 17.26], [-2.618, 3.792, 17.279], [-4.939, 1.802, 17.313], [-0.303, 1.845, 17.36], [-7.173, 0.798, 18.229], [-2.62, 0.806, 18.234], [-0.315, 4.626, 18.315], [-4.913, 4.58, 18.328], [-8.158, 2.736, 19.183], [-3.599, 2.736, 19.168], [-1.619, 2.744, 19.174], [-6.201, 2.725, 19.18], [-0.35, 0.87, 20.113], [-4.89, 0.853, 20.092], [-2.611, 4.683, 20.178], [-7.179, 4.662, 20.147], [-0.334, 3.712, 20.999], [-4.896, 3.692, 20.993], [-2.625, 1.718, 21.061], [-7.174, 1.698, 21.054], [-1.322, 5.648, 21.996], [-5.878, 5.63, 21.97], [-3.927, 5.642, 21.975], [-8.453, 5.644, 21.991], [-2.631, 3.793, 22.836], [-7.158, 3.756, 22.848], [-4.898, 1.768, 22.928], [-0.342, 1.766, 22.935]]}}], "notes_on_the_results": {"notes": ["the search could add or remove atoms at the chemical potentials given, as if from a reservoir, and the interface energy includes what that gained; had the two crystals been their only source, with pure elements left over, the same cells would give 2.73 J/m², or less if those elements reacted in turn", "the valence edge is the highest level on the k-mesh, without spin–orbit coupling, so the gap and the hole barrier may be a little over this method's converged values"]}, "run_times": ["structure search with the learned potential PET-MAD (192 atoms): 981 s on 16 vCPUs (AMD EPYC).", "r²SCAN relaxation (192 atoms): 248 s on 16 vCPUs (AMD EPYC).", "r²SCAN single point (192 atoms): 1,871 s on 16 vCPUs (Intel Xeon)."]}